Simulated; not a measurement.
{"formula": "Tl3La2BiS6", "space_group": "C2/m", "property": "band gap under pressure", "method": {"name": "r²SCAN+rVV10, from cells of slightly less and more volume with the shape and atoms relaxed, at 0 K", "program": "dft", "known_error": "In our tests of r²SCAN on nine mostly stiff crystals without moments, the gap's dE/d ln V was on average 1.0 eV from the measured one and its dE/dP 7 meV per GPa, though a soft crystal's error per GPa can be many times that."}, "notes": ["The slopes leave out spin–orbit coupling, which can change them.", "The remaining notes are on the crystal's structure and ground state.", "Without spin–orbit coupling, the gap in r²SCAN+rVV10 of a compound of Pb, Bi or Po can be far wider than the real one, as it is in PbTe and Bi₂Te₃.", "With spin–orbit coupling a gap in r²SCAN+rVV10 is usually too narrow, so it needn't be nearer the real one than the gap without."], "caution": "Some of these results are doubtful; see the notes after them.", "values": {"gap_slope_with_pressure_meV_per_GPa": -52.8, "gap_slope_with_log_volume_eV": 2.47, "least_direct_gap_slope_with_log_volume_eV": null, "hydrostatic_bulk_modulus_GPa": 46.8}, "structure": {"cell": {"a": 7.276, "b": 12.6, "c": 7.751, "beta": 108.23}, "sites": [["Tl", "2a", 0, 0, 0], ["Tl", "4g", 0, 0.3322, 0], ["La", "4h", 0, 0.1666, 0.5], ["Bi", "2d", 0, 0.5, 0.5], ["S", "4i", 0.2421, 0, 0.7118], ["S", "8j", 0.2338, 0.3358, 0.7087]], "relaxed_in": "r²SCAN+rVV10", "starting_structure": "a calculated one from the Alexandria database"}, "ground_state": {"method": "r²SCAN+rVV10", "program": "dft", "energy_above_hull_meV_per_atom": 12, "band_gap_eV": 1.51, "band_gap_with_spin_orbit_eV": 1.13, "magnetic_order": "none"}, "notes_on_the_results": {"notes": ["With 2% less and more volume (steps of 0.02 in ln V), and the shape and atoms relaxed, the pressure changes by +0.98 and −0.89 GPa, which is a bulk modulus of 46.8 GPa. Each 1% of volume changes a by 0.29%, b by 0.29% and c by 0.41%, and the angles too.", "The r²SCAN+rVV10 gap changes by −52 meV when squeezed and by +47 meV when stretched, so dE/d ln V is 2.47 eV and dE/dP is −52.8 meV per GPa.", "The least direct gap changes by −44 meV when squeezed and by +36 meV when stretched. Those make no single slope. The squeezed side alone gives a dE/d ln V of 2.22 eV and the stretched side 1.81, and neither counts as a result."]}, "run_times": {"this_property": ["r²SCAN+rVV10 relaxation in a fixed cell, 7 runs (12 atoms, 5×5×5 k-mesh): from 9 s (1 step) to 22 s (3 steps) on 16 vCPUs (Intel Xeon), summing to 2.0 min.", "r²SCAN+rVV10 single point with band energies, 3 runs (12 atoms, 30 k-points, bands at 58 k-points): 8 to 13 s each on 16 vCPUs (Intel Xeon), summing to 31 s.", "Together these used 40 vCPU-minutes."]}}